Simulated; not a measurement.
{"conductor": "NiAl (CsCl type)", "boundary": "Σ9 (221)[1-10] symmetric tilt boundary", "disorientation_deg": 38.9, "guest": "Cu in place of Ni", "series": ["The resistance that guests add to the Σ9 (221)[1-10] symmetric tilt boundary of NiAl (CsCl type)", "The resistance that Cu adds to conductors' grain boundaries"], "method": "Landauer transmission at zero bias between two semi-infinite perfect crystals, from plane-wave PAW DFT in our DFT code, in r²SCAN, PBEsol and LAK (the meta-GGA of Lebeda, Aschebrock and Kümmel), all on one structure. The junction's potential comes from a slab of 103 atoms, with about 15 Å or more of each crystal, k-points that span 38 Å or more, a Gaussian smearing of 0.1 eV and no search for lower electronic states. Each crystal's potential comes from a bulk run of its own. The plane waves fade out smoothly around 480 eV in r²SCAN, 360 eV in PBEsol and 570 eV in LAK. The conductance per area, G, is averaged over the electrons' energies at 300 K, with the atoms at rest, and is summed over 685 inequivalent k-points in r²SCAN, which the program refined. With G₁ and G₂ the perfect crystals' ballistic conductances, the specific resistance is 1/G − (1/G₁ + 1/G₂)/2, a formula that takes the arriving electrons' directions to be randomised. 1 fΩ m² is 10⁻¹⁵ Ω m². Those sizes and methods are of the cell with 4.06 guests per nm². The clean boundary has the same cutoffs, in its own repeat.", "structure_found_by": "The clean boundary is flat, ordered and at 0 K. 5,180 trials on interatomic potentials, ranked by the learned potential PET-MAD, proposed its forms, at the crystal's own composition. r²SCAN relaxed the best in a periodic bicrystal, whose boundaries are about 14 Å apart, and this is the lowest that ended soundly, or the simplest that ties with it. It was then set between two perfect crystals at r²SCAN's lattice, which were held at the offset of that bicrystal's grains, and r²SCAN relaxed the 20 Å between them again, in a slab with about 7 Å or more of each. At 1.35 guests per nm², a learned potential proposed the guest's sites, r²SCAN relaxed 6 of them, and the lowest sound one was taken. Each denser cell starts from that site in a smaller repeat, with no new search, so it needn't be the lowest form at its coverage, and whether it would form wasn't calculated. Every cell was relaxed as a bicrystal with guests at one of its two boundaries, whose grains could part and slide, and then between perfect crystals as the clean one was. The guests are an ordered array, and not a random one. The dilute guest had no moment over 0.1 μB, so no cell has spin.", "tests": "On 15 ordered grain boundaries in 11 conductors, 25 Å of each crystal in the slab changed the resistance by at most 0.5%. Relaxing a region about 10 Å thicker around each of those boundaries changed its resistance by at most 2%. As a second code, SIESTA with TBtrans repeated 200 of our smaller ordered boundaries in PBEsol, on the same structures and by the same formula. Of those, 95 had a guest, and 183 were drawn at random. It gave no result on 2 more. Our DFT code's whole resistance differed from SIESTA's by a median 1.3%, and by at most 20%. In seven null tests, in which the guest was the host's own atom in a shaken supercell, the resistance came within 1.5% of the clean boundary's, and our margin for a real change is twice that. Without the refined run, what the guests add in the main method moved by a median 0.2% of the clean boundary's resistance, and by at most 3%, in 51 cells of 19 cases. A null test at copper's coherent twin was then 3.6% off, so without that run the margin is 7% at a boundary that reflects under a tenth.", "lab_check": "We found no usable measurement of what a known amount of an impurity adds to a boundary's resistance. On elemental metals' clean boundaries this method missed its lab check, as in earlier studies, since real polycrystals resisted up to several times as much.", "doubts": ["Some of these results are doubtful; see the notes after them."], "the_dilute_site": {"about": "In r²SCAN, PBEsol and RPBE, on r²SCAN's structures, scaled to each method's lattice, at a fixed length and at 0 K. A negative energy favours the boundary over the guest's lowest such site in the bulk. In 20 tests, twice the area moved such an energy by about 0.04 eV on average (3 to 6% of the mean size), and by 0.2 eV at most. The lab check above isn't of these energies.", "sort": "in place of Ni", "distance_from_the_boundary's_plane_A": 1.43, "segregation_energy_eV": {"r²SCAN": -0.36, "PBEsol": -0.35, "RPBE": -0.32}}, "by_coverage": [{"guests_per_nm2": 1.35, "guests'_spacing_along_their_rows_and_between_those_A": [8.6, 8.6], "doubts": ["Some of these results are doubtful; see the notes after them."], "results": {"r²SCAN": {"specific_resistance_fOhm_m2": 1.08, "conductance_per_fOhm_m2": 0.4953, "perfect_crystal's_ballistic_conductance_per_fOhm_m2": 1.06, "percent_of_channels_reflected": 53.3, "program's_estimate_of_the_k_sum's_error_in_the_conductance_percent": 0.6}, "PBEsol": {"specific_resistance_fOhm_m2": 1.03, "conductance_per_fOhm_m2": 0.5089, "perfect_crystal's_ballistic_conductance_per_fOhm_m2": 1.06, "percent_of_channels_reflected": 52.2, "program's_estimate_of_the_k_sum's_error_in_the_conductance_percent": 0.6}, "LAK": {"specific_resistance_fOhm_m2": 1.14, "conductance_per_fOhm_m2": 0.4803, "perfect_crystal's_ballistic_conductance_per_fOhm_m2": 1.06, "percent_of_channels_reflected": 54.6, "program's_estimate_of_the_k_sum's_error_in_the_conductance_percent": 0.9}}, "clean_boundary's_specific_resistance_fOhm_m2": {"r²SCAN": 1.11, "PBEsol": 1.06, "LAK": 1.18}, "added_resistance_fOhm_m2": {"r²SCAN": -0.04, "PBEsol": -0.04, "LAK": -0.04}, "added_as_percent_of_the_clean": {"r²SCAN": -4, "PBEsol": -3, "LAK": -4}, "agreement": "All 3 methods with a value have it lower the resistance, by 3% to 4%.", "in_r²SCAN": {"guest's_neighbours_within_1.25_times_its_shortest_bonds_A": {"Ni": [2.39, 2.46, 2.57, 2.57, 2.79], "Al": [2.42, 2.42, 2.44, 2.66, 2.66, 2.7, 2.83]}, "widening_over_the_clean_boundary_A": 0.02, "grains'_slide_from_the_start_A": 0.01, "largest_change_in_a_distance_under_3.5_A_from_the_start_A": 0.01, "guest's_Bader_charge_e": -1.25}, "notes_on_the_results": {"doubts": ["In r²SCAN and PBEsol and LAK this cell or the clean one lacks the second, refined self-consistent run, so their difference is less sure."]}}, {"guests_per_nm2": 4.06, "guests'_spacing_along_their_rows_and_between_those_A": [4.0, 6.1], "doubts": ["Some of these results are doubtful; see the notes after them."], "results": {"r²SCAN": {"specific_resistance_fOhm_m2": 0.993, "conductance_per_fOhm_m2": 0.516, "perfect_crystal's_ballistic_conductance_per_fOhm_m2": 1.06, "percent_of_channels_reflected": 51.3, "program's_estimate_of_the_k_sum's_error_in_the_conductance_percent": 0.7}, "PBEsol": {"specific_resistance_fOhm_m2": 0.953, "conductance_per_fOhm_m2": 0.5282, "perfect_crystal's_ballistic_conductance_per_fOhm_m2": 1.06, "percent_of_channels_reflected": 50.3, "program's_estimate_of_the_k_sum's_error_in_the_conductance_percent": 0.6}, "LAK": {"specific_resistance_fOhm_m2": 1.04, "conductance_per_fOhm_m2": 0.5036, "perfect_crystal's_ballistic_conductance_per_fOhm_m2": 1.06, "percent_of_channels_reflected": 52.4, "program's_estimate_of_the_k_sum's_error_in_the_conductance_percent": 0.7}}, "clean_boundary's_specific_resistance_fOhm_m2": {"r²SCAN": 1.11, "PBEsol": 1.06, "LAK": 1.18}, "added_resistance_fOhm_m2": {"r²SCAN": -0.12, "PBEsol": -0.11, "LAK": -0.14}, "added_as_percent_of_the_clean": {"r²SCAN": -11, "PBEsol": -10, "LAK": -12}, "agreement": "All 3 methods with a value have it lower the resistance, by 10% to 12%.", "in_r²SCAN": {"guest's_neighbours_within_1.25_times_its_shortest_bonds_A": {"Ni": [2.39, 2.46, 2.56, 2.57, 2.83], "Al": [2.41, 2.41, 2.44, 2.65, 2.65, 2.73, 2.84]}, "widening_over_the_clean_boundary_A": 0.04, "grains'_slide_from_the_start_A": 0.07, "largest_change_in_a_distance_under_3.5_A_from_the_start_A": 0.07, "guest's_Bader_charge_e": -1.28}, "notes_on_the_results": {"doubts": ["In r²SCAN and PBEsol and LAK this cell or the clean one lacks the second, refined self-consistent run, so their difference is less sure."]}}], "the_boundary": {"about": "In r²SCAN, for the clean boundary in the periodic bicrystal. A bond joins unlike atoms within 3.1 Å. An atom is disturbed if its neighbours lie, as a root mean square, over a tenth of the shortest bond from their places in either grain.", "lattice_constants_A": [2.864, 2.864, 2.864], "energy_J_m2": 1.198, "excess_volume_A3_per_A2": 0.5, "repeat's_area_A2": 24.6, "the_boundary's_plane_is": "no mirror or glide plane", "disturbed_atoms_per_nm2": 61.0, "net_bonds_missing_per_nm2": 24.4, "shortest_distances_A": {"bicrystal": {"Al–Al": 2.65, "Al–Ni": 2.34, "Ni–Ni": 2.4}, "bulk": {"Al–Al": 2.86, "Al–Ni": 2.48, "Ni–Ni": 2.86}}}, "structure_at_4.06_guests_per_nm2": {"guest's_place_among_the_atoms_between_counted_from_0": 18, "repeat_in_the_plane_A": [[4.05, 0.0, 0.0], [2.025, 6.075, 0.0]], "lower_crystal": {"fills_the_heights_below_A": 3.799, "vectors_A": [[4.05, 0.0, 0.0], [-2.025, 6.075, 0.0], [0.0, -2.7, 0.9546]], "atoms_A": [["Ni", 2.022, 4.867, 4.515], ["Al", 2.022, 4.192, 6.902]]}, "atoms_between_A": [["Al", 2.021, 0.139, 4.034], ["Ni", 2.021, 4.869, 4.521], ["Al", 4.046, 3.516, 4.992], ["Ni", 2.021, 2.16, 5.46], ["Al", 4.046, 0.821, 5.952], ["Ni", 4.046, 5.544, 6.42], ["Al", 2.021, 4.189, 6.898], ["Ni", 4.046, 2.852, 7.384], ["Al", 2.021, 1.501, 7.842], ["Ni", 4.045, 0.132, 8.342], ["Al", 4.045, 4.859, 8.802], ["Ni", 2.02, 3.532, 9.305], ["Al", 4.045, 2.127, 9.768], ["Ni", 2.02, 0.794, 10.142], ["Al", 2.02, 5.566, 10.823], ["Ni", 4.045, 4.093, 11.119], ["Al", 2.021, 2.827, 11.662], ["Ni", 4.046, 1.666, 12.296], ["Cu", 2.021, 0.097, 12.428], ["Al", 4.045, 3.718, 13.634], ["Al", 2.02, 5.706, 13.658], ["Al", 2.021, 1.76, 14.212], ["Ni", 2.02, 3.934, 15.177], ["Ni", 4.045, 5.594, 15.2], ["Al", 4.045, 0.424, 16.173], ["Ni", 2.02, 1.814, 16.628], ["Al", 4.045, 3.289, 16.636], ["Ni", 2.02, 4.427, 17.565], ["Al", 4.045, 5.832, 17.903], ["Ni", 4.045, 1.207, 18.419], ["Al", 2.02, 2.493, 18.929], ["Ni", 4.045, 3.85, 19.344], ["Al", 2.02, 5.222, 19.84], ["Ni", 2.02, 0.487, 20.314], ["Al", 4.045, 1.834, 20.809], ["Ni", 2.02, 3.198, 21.284], ["Al", 4.045, 4.537, 21.743], ["Ni", 2.019, 5.875, 22.235], ["Al", 2.019, 1.157, 22.705], ["Ni", 4.044, 2.508, 23.179], ["Al", 2.019, 3.854, 23.667]], "upper_crystal": {"fills_the_heights_above_A": 23.9, "vectors_A": [[-4.05, 0.0, 0.0], [2.025, -6.075, 0.0], [0.0, 2.7, 0.9546]], "atoms_A": [["Ni", 4.044, 1.156, 18.411], ["Al", 4.044, 1.831, 20.797]]}}, "notes_on_the_results": {"doubts": ["Few or none of the search's random starts led straight to this form, so a lower one may well exist."]}, "run_times": ["r²SCAN relaxation between two leads, in our DFT code (70 atoms): 10 s on one H200.", "r²SCAN relaxation of a bicrystal and its third vector, in our DFT code (168 atoms): 17 s on one H100.", "r²SCAN relaxation of a bicrystal and its third vector, in our DFT code (168 atoms): 56 s on 32 vCPUs (AMD EPYC 9755).", "r²SCAN relaxation between two leads, in our DFT code, 2 runs (71 to 210 atoms): 70 to 415 s each on 32 vCPUs (AMD EPYC 9755).", "r²SCAN transmission in our DFT code, 2 runs (103 to 306 atoms): 73 to 388 s each on one H100.", "PBEsol transmission in our DFT code, 2 runs (103 to 306 atoms): 72 to 403 s each on one H100.", "LAK transmission in our DFT code, 2 runs (103 to 306 atoms): 94 to 428 s each on one H100.", "r²SCAN transmission in our DFT code (102 atoms): 524 s on 32 vCPUs (AMD EPYC 9755).", "PBEsol transmission in our DFT code (102 atoms): 582 s on 32 vCPUs (Intel Xeon).", "LAK transmission in our DFT code (102 atoms): 718 s on 32 vCPUs (Intel Xeon).", "r²SCAN relaxation of a bicrystal and its third vector, in our DFT code, 2 runs (56 atoms): 34 to 70 s each on 16 vCPUs (AMD EPYC 9755, Intel Xeon 6975P-C)."]}